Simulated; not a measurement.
{"subject": "A step of wet etching: the Si–H bond of SiH₂(OH)–H, attacked in water by HF, with 3 further water molecules", "context": "The molecule can be a dissolved product of etching. The etchant is met in dilute HF. Clusters and etchants are crossed systematically, so this needn't be a workable etch, and one step's rate isn't a film's etch rate.", "cluster_smiles": "O[SiH2:1][H:2]", "etchant_smiles": "[FH:3]", "numbered_atoms": "1 is the centre, 2 leaves it, and 3 or an atom like it attacks. Protons on N, O, S and halogens are free to move, so the names are of the starting forms.", "total_charge": 0, "method": {"search": "A learned potential (OrbMol-v2), with a correction for the solvent that we fitted to DFT, searched at random for the complexes, intermediates and saddles, with protons passing directly or by way of the other molecules. It kept only paths on which the named etchant breaks the named bond, though a water may bind the centre too, and which leave the cluster's other bonds whole. So an attack by another of the molecules, on another bond or on a capping group may be faster. Most of that search ran on a quicker network that we taught to copy the potential, which then refined the lowest. All structures are closed shells, so no path by way of radicals, or of the solid's own electrons and holes, was searched.", "structures_and_vibrations": "B3LYP-D4 in PySCF, in a C-PCM continuum of water with SMD's radii (but at least 2 Å for metals), then converged the lowest candidates, followed each saddle downhill to both its ends by relaxations in short steps, and gave the vibrations, by differences of its forces. Its basis is def2-SVP on H to F, and def2-TZVP on heavier atoms without the main groups' f functions, with diffuse functions on N, chalcogens and halogens. Every structure, vibration and energy here is from DFT or beyond. ", "energies": "Final energies are single points by PySCF, in the def2-TZVPD basis with density fitting, in SMD's continuum of water at 25 °C, with SMD18's radii for Br and I and at least 2 Å for each metal. Elements past Kr have def2's scalar-relativistic core potentials, and there is no other relativity, no spin–orbit coupling and no counterpoise correction. The second continuum is C-PCM, with 1.2 times the van der Waals radii (1.32 Å for H, and at least 2.4 Å for metals) and no surface tensions. The values in a vacuum are on the same structures. There most ions with two or more negative charges don't bind their last electrons, which only the basis holds in. CCSD(T) is a composite estimate of its basis limit in a vacuum, with ωB97M-V's solvation energy added: Hartree–Fock in quadruple zeta, MP2's correlation extrapolated from triple and quadruple zeta (both by PySCF), and Psi4's DLPNO-CCSD(T) less its local MP2 in triple zeta, with its normal cut-offs, but for a tight one on pairs and looser ones on triples. The bases are jun-cc-pV(n+d)Z for H, B to F and Al to Cl, cc-pwCVnZ for the d block, and aug-cc-pwCVnZ less its highest diffuse shell for the heavier p block, with core potentials from Cu on. The d block's outer cores and the heavier p block's d shells are correlated, and other cores are frozen. On 14 small reactions of ours, the local approximation was 0.014 eV (0.6% of their mean size) from canonical CCSD(T) on average, and at most 0.04 eV (3%), and bound every complex a little too weakly.", "charges_and_bond_orders": "Charges, Wiberg's bond orders (both in intrinsic atomic orbitals) and frontier levels are ωB97M-V's in SMD. Atoms are numbered by their lines in that point's own structure, and angles are in degrees.", "free_energies": "A free energy adds to each method's energy the zero-point and thermal terms of a rigid rotor and harmonic oscillator, with Grimme's free-rotor entropy for soft modes, at 1 mol/L. Each state is the lowest arrangement that was found for it, with no symmetry number or entropy of conformers, so values are for one bond. Changes of conformer and of hydrogen bonds, the moves of protons away from an intermediate's centre or within the reactants' and products' complexes, and a metal's uptake of water are all taken to be fast.", "barriers_and_rates": "The barrier is the largest rise in free energy along the path, from the separate reactants, their complex, or any intermediate that is reached before that rise's top. B3LYP-D4, with estimated thermal terms, judges which minima off the path are so reached. But where such a minimum seemed deep enough to raise the barrier, and its way in lay within about 30 kJ/mol of that top, ωB97M-V at 25 °C settles it for all methods. Every method's barrier is along the path that is lowest by ωB97M-V, which needn't be its own lowest. Rates are Eyring's, with no tunnelling or recrossing. The continuum is that of pure water at 25 °C at every temperature, which is a rough stand-in for a hot or concentrated bath, and its own entropy is counted in the energy. Bringing molecules together costs a gas's entropy here, so a barrier from the separate reactants probably grows too fast with temperature, by roughly 15 kJ/mol in 100 K, and these rates give no reliable activation energy."}, "known_errors": "These calculations missed their check against measurements, in every method. On 31 measured rates of molecules in water, ωB97M-V's barriers are 13 kJ/mol (17%) off on average, which is over a hundredfold in rate. It orders 49 of 53 clearly different pairs of molecules' rates rightly, but its differences are about as far off as the measured ones are large. Against 19 etch rates of Si, Ge and their compounds, each taken as one site's barrier, it's 27 kJ/mol (30%) off, and orders only 16 of 21 clear pairs rightly, so it doesn't predict selectivities. Its 22 activation energies are 30 kJ/mol (51%) too low on average. No molecule tested an oxidation, fluoride's attack on Si, or any bond of Si or Ge but Si–O, and nothing tested HfO₂, ZrO₂, a low-k film or any III–V compound but AlN. For Si–Si and Si–H bonds, ωB97M-V's barriers are 4 kJ/mol (5%) off on average against five etch rates of silicon, in baths with no oxidant. In our own tests, three new searches in place of the one, with an earlier and less thorough way of following them up, moved 102 barriers by 4 kJ/mol (6%) on average, 13 of them by over 10, and by at most 26. Converging and vibrating the structures again in a triple-zeta basis on every atom moved 21 smaller cases' barriers by 1.2 kJ/mol (1.4%) on average, and by at most 4. The forces leave out the grid's response. Adding it, on a finer grid, moved 34 structures' free energies by 0.3 kJ/mol on average (0.4% of a typical barrier), and by at most 3.", "separate_reactants": {"about": "The zero of every level is the cluster alone at 1 mol/L, and the etchant together with its waters at 1 mol/L, each in the continuum.", "cluster": {"centre": "Si2", "centre's_charge": 1.05, "centre's_neighbours": [{"atoms": "Si2–H4", "group": "H, which leaves", "length_ang": 1.485, "bond_order": 0.91, "charge": -0.19}, {"atoms": "Si2–O1", "group": "OH", "length_ang": 1.662, "bond_order": 0.75, "charge": -0.92, "hydrogen_bonds_accepted": 0, "angle_from_the_leaving_atom": 111}, {"atoms": "Si2–H5", "group": "H", "length_ang": 1.485, "bond_order": 0.91, "charge": -0.19, "angle_from_the_leaving_atom": 109}, {"atoms": "Si2–H6", "group": "H", "length_ang": 1.479, "bond_order": 0.93, "charge": -0.17, "angle_from_the_leaving_atom": 110}], "highest_filled_eV": -11.033, "lowest_empty_eV": 0.998}, "etchant_with_its_waters": {"molecules": "HF + 3 H₂O", "highest_filled_eV": -11.694}}, "mechanism": "associative: the centre takes a new group, and the bond breaks afterwards", "lowest_path_found": [{"point": "the reactants' complex", "molecules": "SiH₄O + HF + 3 H₂O", "free_energy_at_25_C_kJ_per_mol": {"ωB97M-V": 19.4, "PBE0-D3(BJ)": 14.2, "r²SCAN-D4": 14.9, "LC-ωPBE-D3(BJ)": 18.6, "CCSD(T)": 20.3, "ωB97M-V in C-PCM": 16.5}, "energy_without_thermal_terms_by_ωB97M-V_kJ_per_mol": -22.4, "centre": "Si2", "centre's_charge": 1.04, "centre's_neighbours": [{"atoms": "Si2–H3", "group": "H, which leaves", "length_ang": 1.485, "bond_order": 0.91, "charge": -0.19}, {"atoms": "Si2–O1", "group": "OH", "length_ang": 1.656, "bond_order": 0.76, "charge": -0.91, "hydrogen_bonds_accepted": 1, "angle_from_the_leaving_atom": 111}, {"atoms": "Si2–H9", "group": "H", "length_ang": 1.481, "bond_order": 0.93, "charge": -0.17, "angle_from_the_leaving_atom": 110}, {"atoms": "Si2–H10", "group": "H", "length_ang": 1.485, "bond_order": 0.9, "charge": -0.19, "angle_from_the_leaving_atom": 109}]}, {"point": "saddle 1", "what": "Between the two ends of its descents, Si2–F4 forms, H13 moves from F4 to O5 and H15 moves from O5 to O6.", "unstable_mode_per_cm": "569i", "that_mode_mostly_changes": ["O6–H15", "O5–H15"], "free_energy_at_25_C_kJ_per_mol": {"ωB97M-V": 53.1, "PBE0-D3(BJ)": 50.5, "r²SCAN-D4": 44.6, "LC-ωPBE-D3(BJ)": 51.5, "CCSD(T)": 66.4, "ωB97M-V in C-PCM": 60.1}, "energy_without_thermal_terms_by_ωB97M-V_kJ_per_mol": 3.5, "note": "By ωB97M-V, with the thermal terms, it lies under a neighbouring minimum, and so is no barrier from that side.", "centre": "Si2", "centre's_charge": 1.04, "centre's_neighbours": [{"atoms": "Si2–H3", "group": "H, which leaves", "length_ang": 1.485, "bond_order": 0.9, "charge": -0.2}, {"atoms": "Si2–O1", "group": "OH", "length_ang": 1.784, "bond_order": 0.54, "charge": -0.93, "hydrogen_bonds_accepted": 1, "angle_from_the_leaving_atom": 98}, {"atoms": "Si2–F4", "group": "F", "length_ang": 1.918, "bond_order": 0.32, "charge": -0.66, "hydrogen_bonds_accepted": 1, "angle_from_the_leaving_atom": 88}, {"atoms": "Si2–H9", "group": "H", "length_ang": 1.483, "bond_order": 0.9, "charge": -0.21, "angle_from_the_leaving_atom": 119}, {"atoms": "Si2–H10", "group": "H", "length_ang": 1.488, "bond_order": 0.89, "charge": -0.23, "angle_from_the_leaving_atom": 117}], "other_changing_bonds": [{"atoms": "F4–H13", "length_ang": 1.508, "bond_order": 0.16}, {"atoms": "O5–H15", "length_ang": 1.204, "bond_order": 0.42}, {"atoms": "O6–H15", "length_ang": 1.216, "bond_order": 0.41}]}, {"point": "intermediate 1", "what": "an adduct", "molecules": "SiH₄OF⁻ + H₃O⁺ + 2 H₂O", "free_energy_at_25_C_kJ_per_mol": {"ωB97M-V": 55.2, "PBE0-D3(BJ)": 49.8, "r²SCAN-D4": 45.0, "LC-ωPBE-D3(BJ)": 53.2, "CCSD(T)": 66.1, "ωB97M-V in C-PCM": 61.6}, "energy_without_thermal_terms_by_ωB97M-V_kJ_per_mol": 1.3, "centre": "Si2", "centre's_charge": 1.07, "centre's_neighbours": [{"atoms": "Si2–H3", "group": "H, which leaves", "length_ang": 1.49, "bond_order": 0.89, "charge": -0.23}, {"atoms": "Si2–O1", "group": "OH", "length_ang": 1.871, "bond_order": 0.46, "charge": -0.85, "hydrogen_bonds_accepted": 2, "angle_from_the_leaving_atom": 91}, {"atoms": "Si2–F4", "group": "F", "length_ang": 1.769, "bond_order": 0.42, "charge": -0.7, "hydrogen_bonds_accepted": 0, "angle_from_the_leaving_atom": 91}, {"atoms": "Si2–H9", "group": "H", "length_ang": 1.488, "bond_order": 0.89, "charge": -0.23, "angle_from_the_leaving_atom": 121}, {"atoms": "Si2–H10", "group": "H", "length_ang": 1.491, "bond_order": 0.89, "charge": -0.23, "angle_from_the_leaving_atom": 119}]}, {"point": "saddle 2", "what": "Between the two ends of its descents, Si2–H3 breaks and H15 moves from O7 to H3.", "unstable_mode_per_cm": "994i", "that_mode_mostly_changes": ["O7–H15", "H3–H15"], "free_energy_at_25_C_kJ_per_mol": {"ωB97M-V": 64.2, "PBE0-D3(BJ)": 56.4, "r²SCAN-D4": 45.7, "LC-ωPBE-D3(BJ)": 65.3, "CCSD(T)": 71.0, "ωB97M-V in C-PCM": 68.0}, "energy_without_thermal_terms_by_ωB97M-V_kJ_per_mol": 22.4, "centre": "Si2", "centre's_charge": 1.28, "centre's_neighbours": [{"atoms": "Si2–H3", "group": "H, which leaves", "length_ang": 1.713, "bond_order": 0.41, "charge": -0.27}, {"atoms": "Si2–O1", "group": "OH", "length_ang": 1.691, "bond_order": 0.68, "charge": -0.88, "hydrogen_bonds_accepted": 1, "angle_from_the_leaving_atom": 86}, {"atoms": "Si2–F4", "group": "F", "length_ang": 1.71, "bond_order": 0.48, "charge": -0.66, "hydrogen_bonds_accepted": 0, "angle_from_the_leaving_atom": 177}, {"atoms": "Si2–H9", "group": "H", "length_ang": 1.483, "bond_order": 0.85, "charge": -0.22, "angle_from_the_leaving_atom": 84}, {"atoms": "Si2–H10", "group": "H", "length_ang": 1.482, "bond_order": 0.86, "charge": -0.23, "angle_from_the_leaving_atom": 88}], "other_changing_bonds": [{"atoms": "H3–H15", "length_ang": 1.012, "bond_order": 0.37}, {"atoms": "O7–H15", "length_ang": 1.22, "bond_order": 0.43}], "other_imaginary_modes_counted_as_real_per_cm": ["8i"]}, {"point": "the products' complex", "molecules": "SiH₃OF + H₂ + 3 H₂O", "free_energy_at_25_C_kJ_per_mol": {"ωB97M-V": -80.4, "PBE0-D3(BJ)": -71.4, "r²SCAN-D4": -82.5, "LC-ωPBE-D3(BJ)": -73.3, "CCSD(T)": -83.3, "ωB97M-V in C-PCM": -86.3}, "energy_without_thermal_terms_by_ωB97M-V_kJ_per_mol": -103.7, "centre": "Si2", "centre's_charge": 1.45, "centre's_neighbours": [{"atoms": "Si2–H3", "group": "H₂, which leaves", "length_ang": 3.343, "bond_order": 0, "charge": 0.0}, {"atoms": "Si2–O1", "group": "OH", "length_ang": 1.626, "bond_order": 0.81, "charge": -0.91, "hydrogen_bonds_accepted": 1}, {"atoms": "Si2–F4", "group": "F", "length_ang": 1.629, "bond_order": 0.6, "charge": -0.6, "hydrogen_bonds_accepted": 0}, {"atoms": "Si2–H9", "group": "H", "length_ang": 1.472, "bond_order": 0.89, "charge": -0.19}, {"atoms": "Si2–H10", "group": "H", "length_ang": 1.475, "bond_order": 0.88, "charge": -0.2}]}], "barrier": {"at_25_C_kJ_per_mol": {"ωB97M-V": 64.2, "PBE0-D3(BJ)": 56.4, "r²SCAN-D4": 45.7, "LC-ωPBE-D3(BJ)": 65.3, "CCSD(T)": 71.0, "ωB97M-V in C-PCM": 68.0}, "range_over_the_methods_kJ_per_mol": 25.3, "that_range_as_percent_of_ωB97M-V's_barrier": 39, "by_ωB97M-V_it_runs": "from the separate reactants to saddle 2", "its_parts_by_ωB97M-V_kJ_per_mol": {"energy_in_a_vacuum": 28.7, "the_continuum": -6.3, "zero_point_energy": 1.0, "thermal_enthalpy": -0.2, "minus_T_times_entropy": 41.0}, "the_same_rise_by_the_structures'_B3LYP-D4_kJ_per_mol": 74.2}, "rates": [{"celsius": 25, "barrier_by_ωB97M-V_kJ_per_mol": 64.2, "log10_of_the_rate_per_second_with_1_mol_per_L_of_etchant": {"ωB97M-V": 1.5, "PBE0-D3(BJ)": 2.9, "r²SCAN-D4": 4.8, "LC-ωPBE-D3(BJ)": 1.4, "CCSD(T)": 0.3, "ωB97M-V in C-PCM": 0.9}, "log10_of_the_dilute_rate_constant_from_the_separate_reactants_by_ωB97M-V_L_per_mol_s": 1.5}, {"celsius": 80, "barrier_by_ωB97M-V_kJ_per_mol": 72.3, "log10_of_the_rate_per_second_with_1_mol_per_L_of_etchant": {"ωB97M-V": 2.2, "PBE0-D3(BJ)": 3.3, "r²SCAN-D4": 4.9, "LC-ωPBE-D3(BJ)": 2.0, "CCSD(T)": 1.2, "ωB97M-V in C-PCM": 1.6}}], "other_minima": [{"point": "intermediate 2", "what": "an adduct", "molecules": "SiH₅OF + 3 H₂O", "free_energy_at_25_C_kJ_per_mol": {"ωB97M-V": 6.7, "PBE0-D3(BJ)": 11.0, "r²SCAN-D4": 10.9, "LC-ωPBE-D3(BJ)": 11.3, "CCSD(T)": 7.9, "ωB97M-V in C-PCM": 5.0}, "energy_without_thermal_terms_by_ωB97M-V_kJ_per_mol": -42.5, "centre": "Si2", "centre's_charge": 1.07, "centre's_neighbours": [{"atoms": "Si2–H3", "group": "H, which leaves", "length_ang": 1.474, "bond_order": 0.92, "charge": -0.18}, {"atoms": "Si2–O1", "group": "OH₂", "length_ang": 2.371, "bond_order": 0.19, "charge": -0.72, "hydrogen_bonds_accepted": 1, "angle_from_the_leaving_atom": 79}, {"atoms": "Si2–F4", "group": "F", "length_ang": 1.67, "bond_order": 0.53, "charge": -0.64, "hydrogen_bonds_accepted": 0, "angle_from_the_leaving_atom": 101}, {"atoms": "Si2–H9", "group": "H", "length_ang": 1.475, "bond_order": 0.92, "charge": -0.18, "angle_from_the_leaving_atom": 116}, {"atoms": "Si2–H10", "group": "H", "length_ang": 1.474, "bond_order": 0.92, "charge": -0.18, "angle_from_the_leaving_atom": 117}]}], "net_reaction": {"about": "That bond's reaction with the neutral reagent, between separate molecules in the continuum with no explicit water, each at 1 mol/L but for water, which is pure. Against eight measured equilibria, ωB97M-V's net reactions are 28 kJ/mol (109%) too favourable for the four in which HF replaces a borate's OH, and 6 (47%) off on average for the rest. Against the NBS tables (Wagman et al., J. Phys. Chem. Ref. Data 11, Suppl. 2, 1982), ωB97M-V in SMD hydrates a lone HF 14 kJ/mol (43%) too weakly, and a water 4 kJ/mol (16%) too strongly, which by itself makes the side with HF too high.", "smiles": "F + O[SiH3] >> O[SiH2]F + [H][H]", "free_energy_at_25_C_kJ_per_mol": {"ωB97M-V": -118.0, "PBE0-D3(BJ)": -109.0, "r²SCAN-D4": -124.3, "LC-ωPBE-D3(BJ)": -112.5, "CCSD(T)": -117.4, "ωB97M-V in C-PCM": -122.9}, "energy_without_thermal_terms_by_ωB97M-V_kJ_per_mol": -114.9}, "other_saddles_or_held_points": {"about": "These are the structures' own B3LYP-D4 energies, with no thermal terms, above the reactants' complex. None is on the paths above.", "list": [{"between": ["intermediate 2", "intermediate 1"], "is_a_saddle": true, "energy_kJ_per_mol": 33.4, "changing_bonds_ang": ["O–H 1.55", "O–H 1.03", "O–H 1.29", "O–H 1.14"]}, {"between": ["the reactants' complex", "intermediate 2"], "is_a_saddle": true, "energy_kJ_per_mol": 52.5, "changing_bonds_ang": ["O–H 1.56", "Si–F 1.91", "F–H 1.48", "O–H 1.02", "O–H 1.18", "O–H 1.24", "O–H 1.02"]}, {"between": ["the products' complex", "intermediate 2"], "is_a_saddle": true, "energy_kJ_per_mol": 68.3, "changing_bonds_ang": ["Si–H 1.68", "H–H 1.04", "O–H 1.18", "O–H 1.03", "O–H 1.55"]}]}, "starts_in_the_search": 9574, "series": ["Si–H, with H or OH on the centre, in which what changes is the number of OH groups on the centre", "SiH₂(OH)–H with each etchant"], "structures_ang": {"the separate cluster": ["O 1.187 0.352 0.331", "Si -0.380 0.057 -0.139", "H 1.720 -0.392 0.653", "H -0.431 -0.914 -1.261", "H -1.188 -0.471 0.990", "H -0.908 1.368 -0.574"], "the reactants' complex": ["O -0.951 0.871 -0.534", "Si -1.909 1.136 -1.858", "H -3.246 1.644 -1.458", "F 0.759 -2.302 1.751", "O 2.620 -0.937 1.088", "O 1.768 1.076 -0.419", "O -1.598 -1.057 1.170", "H -1.212 0.159 0.122", "H -1.212 2.151 -2.679", "H -2.092 -0.110 -2.646", "H 3.055 -0.543 1.862", "H 1.559 -1.707 1.478", "H 2.312 -0.167 0.521", "H 0.783 1.018 -0.498", "H 2.100 1.003 -1.327", "H -0.769 -1.519 1.427", "H -1.966 -0.716 2.000"], "saddle 1": ["O 1.656 0.790 -1.643", "Si -0.123 0.816 -1.509", "H -0.426 1.550 -2.764", "F -2.004 0.821 -1.138", "O -2.221 -0.377 1.073", "O -0.066 -0.659 2.135", "O 2.117 -0.496 0.698", "H 2.044 -0.045 -0.189", "H -0.015 1.572 -0.238", "H -0.275 -0.665 -1.542", "H 0.028 0.021 2.824", "H -2.606 -1.255 0.908", "H -2.179 0.102 0.176", "H 0.752 -0.583 1.538", "H -1.133 -0.510 1.571", "H 1.998 0.303 -2.408", "H 2.454 -1.385 0.507"], "intermediate 1": ["O 0.088 1.109 -0.371", "Si 1.193 0.622 -1.801", "H 0.200 1.154 -2.777", "F 2.230 0.078 -3.126", "O -2.099 -0.328 -0.093", "O -1.251 -1.307 2.038", "O 0.731 0.189 1.999", "H 0.566 0.594 1.085", "H 1.090 -0.772 -1.291", "H 2.268 1.533 -1.312", "H -1.681 -0.987 1.121", "H -1.296 0.256 -0.282", "H -2.159 -0.950 -0.835", "H -0.349 -0.735 2.096", "H -1.011 -2.247 1.948", "H -0.106 2.058 -0.342", "H 1.585 -0.267 1.943"], "saddle 2": ["O 1.581 1.067 0.366", "Si 1.791 -0.237 -0.690", "H 0.916 -1.147 0.469", "F 2.725 0.664 -1.803", "O -0.733 1.661 1.701", "O -2.446 -0.698 -1.393", "O -1.234 -0.826 0.971", "H 2.025 1.876 0.067", "H 2.860 -1.228 -0.417", "H 0.716 -0.551 -1.662", "H -1.746 -0.779 -2.062", "H -0.561 1.783 2.647", "H -3.048 -1.438 -1.576", "H -1.207 0.115 1.324", "H -0.065 -1.010 0.675", "H 0.156 1.541 1.284", "H -1.729 -0.791 0.098"], "the products' complex": ["O -1.110 -0.044 -0.248", "Si -1.750 -0.090 -1.742", "H 1.383 -0.823 -2.646", "F -3.313 0.365 -1.676", "O 1.778 0.492 2.234", "O 0.053 2.042 0.806", "O 0.657 -1.740 1.069", "H -0.723 0.805 0.140", "H -1.755 -1.485 -2.209", "H -1.104 0.865 -2.661", "H -0.043 -1.253 0.578", "H 1.371 -1.147 -1.957", "H 2.705 0.560 1.958", "H 0.720 1.576 1.376", "H -0.507 2.543 1.419", "H 1.457 -0.366 1.860", "H 0.181 -2.300 1.700"], "intermediate 2": ["O -0.998 -0.631 0.471", "Si 0.735 -1.390 1.901", "H -0.219 -0.831 2.877", "F 1.975 -1.870 2.912", "O 0.803 1.721 -1.899", "O -0.162 -0.836 -2.069", "O -0.613 2.116 0.438", "H -1.859 -1.056 0.613", "H 0.363 -2.679 1.289", "H 1.441 -0.431 1.034", "H 0.292 1.975 -1.091", "H 0.492 2.319 -2.595", "H 0.244 0.068 -2.105", "H -0.754 -0.799 -0.483", "H 0.581 -1.453 -2.152", "H -1.442 2.606 0.328", "H -0.881 1.173 0.529"]}, "run_times": ["search by a learned potential (OrbMol-v2) plus a model of solvation, 2 runs (11 to 17 atoms): 238 to 929 s each on 16 vCPUs (AMD EPYC, Intel Xeon).", "convergence of saddles, with the descents to their ends, by B3LYP-D4 in C-PCM water, in PySCF, 5 runs (17 atoms): 189 to 337 s each on 4 vCPUs (AMD EPYC, Intel Xeon).", "relaxation of the lowest candidates by B3LYP-D4 in C-PCM water, in PySCF, 9 runs (2 to 17 atoms): 12 to 203 s each on 4 vCPUs (AMD EPYC, Intel Xeon).", "vibrations by B3LYP-D4 in C-PCM water, in PySCF, 6 runs (17 atoms): 124 to 177 s each on 16 vCPUs (AMD EPYC, Intel Xeon).", "def2-TZVPD single points in PySCF, in four functionals in SMD water, and in ωB97M-V also in C-PCM and a vacuum, 13 runs (2 to 17 atoms): 5 to 287 s each on 4 vCPUs (AMD EPYC, Intel Xeon).", "search by a learned potential (OrbMol-v2) plus a model of solvation, 4 runs (2 to 6 atoms): 11 to 99 s each on 4 vCPUs (AMD EPYC).", "vibrations by B3LYP-D4 in C-PCM water, in PySCF, 5 runs (2 to 11 atoms): 4 to 113 s each on 4 vCPUs (AMD EPYC)."]}